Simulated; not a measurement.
{"formula": "AgCuCdSiSe4", "space_group": "I-4", "property": "Raman spectrum", "method": {"name": "harmonic modes at Γ, from force constants, Born charges and Raman tensors by perturbation theory in r²SCAN, with Placzek's formula for a powder's areas at 532 nm and 300 K, off resonance", "program": "The DFT code, with our own scripts for the modes, their symmetries and their areas", "known_error": "In our tests on 40 insulators, half of 110 measured Raman lines were met within 1.4%, and nine in ten within 7%."}, "notes": ["Strongest means of largest area. Widths aren't calculated, and a narrow line may stand taller.", "Only a few kinds of bond are examined in naming a mode's motion, so it may also stretch others.", "Copper's filled 3d levels lie too high in r²SCAN, which often makes the gap far too narrow, so the electrons' response may be several times too large.", "Stability away from Γ wasn't calculated.", "The remaining notes are on the crystal's structure and ground state.", "r²SCAN puts Cu's and Ag's filled d levels too high, so such a compound's gap is typically 0.6 to 1.1 eV too narrow, and can close."], "caution": "Some of these results are doubtful; see the notes after them.", "values": {"lines_allowed_by_symmetry": 15, "strongest_line_cm-1": null, "strongest_line_percent_of_area": null, "strongest_line_efficiency_1e-9_per_cm_per_sr": null, "total_efficiency_1e-9_per_cm_per_sr": null, "lines": [{"frequency_cm-1": 35, "symmetry": "E", "area_percent_of_strongest": null, "kinetic_energy_and_motion": "Cd 34%, Se 31%, Ag 29%"}, {"frequency_cm-1": 47, "symmetry": "B", "area_percent_of_strongest": null, "kinetic_energy_and_motion": "Ag 55%, Cu 23%, Se 20%"}, {"frequency_cm-1": 71, "symmetry": "B", "area_percent_of_strongest": null, "kinetic_energy_and_motion": "Cd 63%, Se 23%"}, {"frequency_cm-1": 82, "symmetry": "E", "area_percent_of_strongest": null, "kinetic_energy_and_motion": "Cu 37%, Ag 27%, Se 26%"}, {"frequency_cm-1": 132, "symmetry": "B", "area_percent_of_strongest": null, "kinetic_energy_and_motion": "Se 38%, Cu 37%, Ag 23%"}, {"frequency_cm-1": 138, "symmetry": "E", "area_percent_of_strongest": null, "kinetic_energy_and_motion": "Se 36%, Cd 28%, Cu 21%"}, {"frequency_cm-1": 160, "symmetry": "A", "area_percent_of_strongest": null, "kinetic_energy_and_motion": "Se 100%"}, {"frequency_cm-1": 166, "symmetry": "E", "area_percent_of_strongest": null, "kinetic_energy_and_motion": "Se 71%"}, {"frequency_cm-1": 171, "symmetry": "A", "area_percent_of_strongest": null, "kinetic_energy_and_motion": "Se 100%"}, {"frequency_cm-1": 187, "symmetry": "B", "area_percent_of_strongest": null, "kinetic_energy_and_motion": "Se 81%, Cd 16%"}, {"frequency_cm-1": 187, "symmetry": "E", "area_percent_of_strongest": null, "kinetic_energy_and_motion": "Se 69%, Cu 25%; stretches Cu–Se"}, {"frequency_cm-1": 201, "symmetry": "B", "area_percent_of_strongest": null, "kinetic_energy_and_motion": "Se 74%, Cu 22%; stretches Cu–Se"}, {"frequency_cm-1": 214, "symmetry": "A", "area_percent_of_strongest": null, "kinetic_energy_and_motion": "Se 100%"}, {"frequency_cm-1": 375, "symmetry": "E", "area_percent_of_strongest": null, "kinetic_energy_and_motion": "Si 84%, Se 16%; stretches Si–Se"}, {"frequency_cm-1": 400, "symmetry": "B", "area_percent_of_strongest": null, "kinetic_energy_and_motion": "Si 84%, Se 15%; stretches Si–Se"}], "optical_modes_by_where_symmetry_allows_them": {"Raman": "3A", "Raman and infrared": "6B + 6E"}, "mean_electronic_permittivity": 8.09}, "structure": {"cell": {"a": 5.832, "c": 11.269}, "sites": [["Ag", "2a", 0, 0, 0], ["Cu", "2b", 0, 0, 0.5], ["Cd", "2c", 0, 0.5, 0.25], ["Si", "2d", 0, 0.5, 0.75], ["Se", "8g", 0.2054, 0.2622, 0.6265]], "relaxed_in": "r²SCAN", "starting_structure": "a calculated one from the Open Quantum Materials Database"}, "ground_state": {"method": "r²SCAN", "program": "dft", "energy_above_hull_meV_per_atom": 12, "magnetic_order": "none"}, "notes_on_the_results": {"notes": ["In r²SCAN the least direct gap is only 0.66 eV, under our limit of 0.7 eV, below which a response of third order depends strongly on the gap, and may not be converged. So the lines' areas are unsettled, and nothing that rests on them counts as a value.", "Its lines under 50 cm⁻¹ aren't counted among the strongest, in the shares or in the efficiencies. They lie close to the laser's own line, and their areas go nearly as the inverse square of an unsure frequency. As calculated, and in percent of the strongest line above 50 cm⁻¹, those areas are 5 at 35 and 10 at 47 cm⁻¹.", "By the unsettled areas, the line of largest area above 50 cm⁻¹, at 214 cm⁻¹ and of symmetry A, has an efficiency of 7342 × 10⁻⁹ per cm and steradian, and 51% of the area of all the transverse lines above 50 cm⁻¹. Together, they have 14496 × 10⁻⁹ per cm and steradian.", "In the vibration at 214 cm⁻¹, with the largest move of an atom taken as 0.1 Å, the first-order changes of length include +0.10 Å for Si–Se (2.30 Å long), −0.06 Å for Cu–Se (2.41 Å long), −0.03 Å for Ag–Se (2.63 Å long) and −0.03 Å for Cd–Se (2.69 Å long).", "With a least direct gap of only 0.66 eV in r²SCAN, the Raman strengths are rough, and in our test a gap of 1.2 eV gave ZnO the wrong strongest line. They grow fast as a gap narrows, so any error in the gap shows in them, and a laser of 2.33 eV that is near the real gap, or above it, gives other strengths, by resonance.", "Polar modes are given at their transverse frequencies, with only the Raman area that is scattered within about 15 cm⁻¹ of those. Their longitudinal and oblique waves scatter at other frequencies, up to 414 cm⁻¹, and are left out of the lines, the total and the shares."]}, "run_times": {"this_property": ["r²SCAN DFPT Γ-point phonons, permittivity and Born charges with their ground state (8 atoms, 200 k-points, further k-points of its own for the field's response): 75 s on 16 vCPUs (AMD EPYC).", "r²SCAN DFPT Raman tensors and χ⁽²⁾ with their ground state (8 atoms, 4×4×4 k-mesh, 7×7×7 k-mesh for the density and further k-points of its own for the field's response): 16 min on 16 vCPUs (AMD EPYC).", "Together these used 4.7 vCPU-hours."]}}